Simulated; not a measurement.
{"material": "amorphous SiO₂/largely crystalline HfO₂ with an oxide layer of 75% Y and 25% La", "family": "dipole layers between amorphous silica and largely crystalline hafnia", "design": {"dopant": "Y", "codopant": "La", "share": 25}, "added_cations_1e14_per_cm2": {"La": 1.81, "Y": 5.44}, "method": "Learned potentials made this structure. NEP89 quenched the two films, and PET-MAD relaxed them, and then, with every mass set to 25 u, melted the middle of the stack at 5000 K, held it at 3200 K for 4.5 ps, cooled it to 1400 K in 9 ps and then to 100 K, and relaxed it. r²SCAN at 500 eV (PAW, Γ point, dipole correction) then relaxed it for up to 12 steps, towards 0.12 eV/Å. Atoms tagged 0 stayed where the potentials put them, and those tagged 2 moved as one body. The undoped stacks' and crystalline oxides' values were calculated beforehand in the DFT code, with the same PAW files. A threshold shift is the vacuum step of a blank, which is the same stack with a layer of HfO₂, less this stack's.", "check_against_measurements": "This method missed its check: for six elements, differences between mean shifts were 0.32 V off, where 0.25 was allowed and predicting no change gives 0.44. That supports a large change's direction, and not its size. The other quantities are unchecked. Measured with Y alone, in other stacks: −0.14 V for 0.1 nm of its oxide, and −0.22 V for 0.7 nm (Zheng et al., IEEE Transactions on Electron Devices, 2022).", "limits": "There is no silicon channel, gate metal or fixed charge, and the layer was put at the interface by hand. The potentials have no explicit long-range electrostatics. PET-MAD's energies favour large dipoles more than r²SCAN's do, so it probably exaggerates differences between layers. The slab's free faces can set its gap. The melt's height is fixed by an assumed volume for each oxide, which the added thickness mostly repeats.", "note": "This is one small glass. Its step scatters from glass to glass by 0.6 to 1.2 V, depending on the layer, so only the mean of many is a prediction. A state's shares are as the DFT code divides it among the atoms, and another division would give other shares.", "zero_of_the_shifts": "The blank only adds HfO₂ to HfO₂, which should shift nothing, yet its vacuum step lies 0.26 ± 0.05 V from that of the stack with no layer, for an unknown cause. So the zero of these shifts is unsure by about that much, and those from the blank were mostly more negative than the measured ones.", "threshold_shift_of_all_cells_V": {"mean": -0.357, "standard_error": 0.072, "cells": 128, "mean_from_the_stack_with_no_layer": -0.092}, "r2SCAN": {"vacuum_step_hafnia_less_silica_eV": -1.697, "slab_gap_eV": 3.677, "highest_filled_state_shares": {"O": 0.94, "Si": 0.02, "Hf": 0.0, "Y": 0.04, "La": 0.0}, "lowest_empty_state_shares": {"O": 0.4, "Si": 0.0, "Hf": 0.6, "Y": 0.0, "La": 0.0}, "threshold_shift_V": -0.005, "largest_force_left_eV_per_angstrom": 0.082, "dopants": {"La": {"effective_coordination_number": 5.31, "oxygen_bond_angstrom": 2.452, "share_of_its_oxygens_on_Si": 0.45, "share_of_its_oxygens_on_Hf": 0.45}, "Y": {"effective_coordination_number": 5.38, "oxygen_bond_angstrom": 2.275, "share_of_its_oxygens_on_Si": 0.53, "share_of_its_oxygens_on_Hf": 0.53}}, "Si_O_Si_bridges": 40, "oxygens_on_one_Si": 16, "O_O_bonds": 0}, "structure_from_the_learned_potentials": {"cell_angstrom": [10.5, 10.5, 29.0], "elements": "O O O O O Si Si Si Si O Si Si O O O O O O O O Si Si O O Si Si O O O O Si O O Si Si O O Si O O Si Si Si Si O Si O O O O O O Si Si O O O Si O O O O O Si O O O O O Si O O Hf O Hf Hf Hf Hf O O O O O O O O O O O Hf O O O O O O O O O O O O O O Hf Hf Hf O O O O O Hf Hf Hf O O O O O Hf Hf Hf Hf Hf Hf O Hf O Hf Hf O O O O O Hf Hf O O Hf O O O Y O Y O Y La O O O O Y Y O O La Y O O O O", "tags": "01101001111001001110010101100011110000111111101110000111000000000011100122111121112121122122212112121221121221212121121212212222112211112122211211111111111111111111", "positions_angstrom": [[1.5, 6.109, 8.43], [8.485, 1.34, 12.358], [10.243, 7.868, 12.636], [9.453, 1.032, 5.103], [10.051, 5.35, 11.551], [4.208, 8.184, 6.108], [9.647, 2.476, 5.898], [8.908, 5.645, 15.541], [0.17, 6.878, 11.501], [3.907, 8.4, 11.748], [9.727, 4.25, 10.38], [3.072, 6.487, 8.296], [7.533, 4.379, 7.799], [8.226, 3.682, 10.289], [8.498, 3.562, 5.484], [2.8, 2.696, 7.422], [2.137, 1.372, 9.677], [9.566, 6.717, 16.662], [4.146, 5.635, 11.917], [9.347, 2.106, 7.461], [7.524, 4.675, 6.212], [1.192, 1.739, 10.989], [7.769, 8.031, 7.541], [5.737, 4.454, 9.824], [6.704, 9.218, 7.571], [10.5, 6.51, 8.678], [8.659, 4.2, 16.242], [3.265, 4.152, 5.337], [8.193, 6.123, 5.828], [9.105, 8.671, 5.301], [5.634, 5.085, 11.35], [5.681, 7.828, 16.044], [8.984, 0.618, 9.614], [7.003, 3.626, 9.215], [9.963, 10.041, 5.614], [0.976, 9.902, 5.095], [5.645, 8.907, 6.386], [2.952, 1.328, 8.286], [5.452, 0.314, 11.072], [2.247, 1.893, 12.187], [6.862, 7.967, 14.928], [3.36, 6.951, 11.32], [9.088, 0.343, 11.249], [5.468, 3.004, 13.615], [9.834, 5.076, 8.974], [2.338, 2.895, 5.865], [8.201, 9.51, 11.564], [3.656, 6.796, 9.742], [8.179, 8.982, 15.003], [3.351, 7.867, 7.461], [0.69, 3.065, 5.733], [9.98, 10.101, 7.236], [4.397, 5.188, 5.976], [5.74, 0.632, 9.52], [6.111, 9.471, 9.101], [4.166, 3.705, 14.299], [5.934, 4.643, 5.772], [2.359, 10.478, 5.71], [3.961, 5.355, 7.544], [3.424, 9.337, 5.288], [2.252, 0.192, 7.342], [2.692, 1.472, 5.115], [4.458, 0.77, 8.55], [8.807, 7.499, 6.434], [10.143, 7.243, 7.298], [4.354, 6.725, 5.361], [10.381, 7.451, 9.993], [0.305, 3.055, 10.593], [6.554, 2.032, 9.202], [9.003, 0.622, 8.018], [7.481, 0.161, 7.588], [1.81, 6.61, 11.716], [3.957, 5.107, 23.477], [5.107, 3.356, 23.901], [8.081, 8.604, 19.735], [5.396, 3.21, 18.647], [2.609, 9.013, 15.884], [10.442, 0.194, 17.657], [10.357, 3.366, 23.905], [1.939, 10.307, 20.137], [6.768, 6.981, 20.2], [1.46, 3.296, 20.298], [2.665, 3.364, 23.852], [9.179, 6.649, 19.532], [5.427, 5.107, 22.088], [6.685, 3.351, 20.321], [6.996, 8.842, 18.126], [5.426, 8.609, 22.085], [10.353, 10.365, 23.9], [7.362, 2.358, 16.289], [7.911, 10.363, 23.851], [7.953, 8.613, 21.894], [5.428, 1.61, 22.082], [7.122, 10.394, 20.251], [2.662, 10.36, 23.848], [9.808, 0.803, 19.462], [1.365, 6.959, 20.22], [2.706, 1.616, 21.893], [4.471, 1.322, 19.06], [2.704, 8.614, 21.888], [1.486, 1.553, 17.864], [5.104, 10.359, 23.898], [5.102, 6.857, 23.9], [10.151, 5.656, 14.501], [5.659, 10.426, 17.855], [1.292, 10.366, 22.375], [2.553, 1.668, 19.634], [7.955, 5.112, 21.896], [10.353, 6.862, 23.901], [3.966, 10.326, 16.77], [7.91, 6.866, 23.851], [6.642, 0.521, 16.007], [6.546, 3.36, 22.376], [8.207, 1.745, 19.856], [1.295, 3.366, 22.377], [5.394, 2.932, 16.712], [9.745, 8.941, 18.531], [7.957, 1.615, 21.894], [2.011, 7.308, 15.018], [7.914, 3.363, 23.852], [2.372, 5.123, 19.722], [3.955, 8.608, 23.474], [9.205, 8.612, 23.479], [7.896, 5.103, 19.761], [6.541, 6.859, 22.376], [9.208, 5.112, 23.48], [2.661, 6.864, 23.844], [3.96, 1.609, 23.476], [3.775, 6.516, 19.338], [0.201, 7.127, 18.292], [6.543, 10.361, 22.375], [0.176, 8.614, 22.089], [4.594, 9.001, 18.974], [3.5, 3.678, 18.879], [1.931, 8.292, 17.929], [7.619, 6.448, 14.911], [9.209, 1.615, 23.48], [2.878, 8.463, 19.715], [0.178, 1.618, 22.089], [2.706, 5.109, 21.891], [1.29, 6.863, 22.372], [1.579, 3.502, 15.626], [6.934, 1.693, 18.286], [0.176, 5.113, 22.087], [10.195, 8.05, 14.709], [2.824, 10.258, 14.372], [5.576, 7.098, 18.163], [1.07, 5.26, 18.185], [0.123, 3.446, 17.277], [1.988, 5.105, 14.096], [6.2, 8.633, 13.551], [9.048, 3.569, 19.162], [6.895, 2.757, 14.406], [5.02, 1.402, 13.518], [6.333, 8.45, 11.33], [7.163, 0.266, 13.702], [0.25, 0.443, 11.356], [5.901, 3.789, 12.281], [3.327, 1.906, 15.604], [3.57, 0.145, 12.381], [6.593, 6.355, 11.386], [0.701, 9.656, 16.027], [9.324, 1.572, 16.763], [6.447, 5.017, 18.351]]}, "structure_after_r2SCAN": {"cell_angstrom": [10.5, 10.5, 29.0], "elements": "O O O O O Si Si Si Si O Si Si O O O O O O O O Si Si O O Si Si O O O O Si O O Si Si O O Si O O Si Si Si Si O Si O O O O O O Si Si O O O Si O O O O O Si O O O O O Si O O Hf O Hf Hf Hf Hf O O O O O O O O O O O Hf O O O O O O O O O O O O O O Hf Hf Hf O O O O O Hf Hf Hf O O O O O Hf Hf Hf Hf Hf Hf O Hf O Hf Hf O O O O O Hf Hf O O Hf O O O Y O Y O Y La O O O O Y Y O O La Y O O O O", "tags": "01101001111001001110010101100011110000111111101110000111000000000011100122111121112121122122212112121221121221212121121212212222112211112122211211111111111111111111", "positions_angstrom": [[1.5, 6.109, 8.43], [8.62, 1.471, 12.335], [10.407, 8.022, 12.613], [9.453, 1.032, 5.103], [10.06, 5.451, 11.564], [4.208, 8.184, 6.108], [9.647, 2.476, 5.898], [9.354, 5.888, 15.505], [0.261, 6.942, 11.525], [3.977, 8.489, 11.754], [9.746, 4.326, 10.408], [3.072, 6.487, 8.296], [7.533, 4.379, 7.799], [8.26, 3.704, 10.289], [8.498, 3.562, 5.484], [2.8, 2.696, 7.422], [2.158, 1.424, 9.67], [9.966, 6.984, 16.64], [4.275, 5.754, 11.918], [9.347, 2.106, 7.461], [7.524, 4.675, 6.212], [1.257, 1.841, 10.984], [7.769, 8.031, 7.541], [5.772, 4.51, 9.8], [6.704, 9.218, 7.571], [10.519, 6.56, 8.697], [9.098, 4.449, 16.208], [3.265, 4.152, 5.337], [8.193, 6.123, 5.828], [9.105, 8.671, 5.301], [5.749, 5.218, 11.286], [6.131, 7.925, 16.065], [9.029, 0.646, 9.607], [7.035, 3.653, 9.216], [9.963, 10.041, 5.614], [0.976, 9.902, 5.095], [5.645, 8.907, 6.386], [2.952, 1.328, 8.286], [5.538, 0.38, 11.051], [2.357, 2.007, 12.143], [7.231, 8.105, 14.89], [3.436, 7.043, 11.303], [9.183, 0.434, 11.24], [5.8, 3.196, 13.583], [9.811, 5.154, 9.004], [2.338, 2.895, 5.865], [8.298, 9.62, 11.596], [3.673, 6.832, 9.731], [8.491, 9.183, 14.936], [3.351, 7.867, 7.461], [0.69, 3.065, 5.733], [9.98, 10.101, 7.236], [4.397, 5.188, 5.976], [5.768, 0.664, 9.484], [6.12, 9.486, 9.1], [4.551, 3.943, 14.319], [5.934, 4.643, 5.772], [2.359, 10.478, 5.71], [3.961, 5.355, 7.544], [3.424, 9.337, 5.288], [2.252, 0.192, 7.342], [2.692, 1.472, 5.115], [4.458, 0.77, 8.55], [8.807, 7.499, 6.434], [10.143, 7.243, 7.298], [4.354, 6.725, 5.361], [10.486, 7.515, 10.008], [0.356, 3.15, 10.599], [6.569, 2.068, 9.171], [9.003, 0.622, 8.018], [7.481, 0.161, 7.588], [1.906, 6.646, 11.748], [4.444, 5.507, 23.454], [5.594, 3.756, 23.879], [8.526, 8.989, 19.706], [5.88, 3.591, 18.597], [2.963, 9.306, 15.91], [10.902, 0.523, 17.658], [10.844, 3.766, 23.883], [2.394, 10.707, 20.129], [7.244, 7.36, 20.193], [1.924, 3.683, 20.272], [3.152, 3.764, 23.83], [9.639, 7.012, 19.509], [5.914, 5.507, 22.065], [7.152, 3.73, 20.299], [7.438, 9.202, 18.102], [5.913, 9.009, 22.062], [10.84, 10.765, 23.878], [7.796, 2.637, 16.213], [8.398, 10.763, 23.828], [8.44, 9.013, 21.871], [5.915, 2.01, 22.06], [7.554, 10.78, 20.219], [3.149, 10.76, 23.825], [10.247, 1.134, 19.464], [1.805, 7.339, 20.196], [3.193, 2.016, 21.87], [4.917, 1.704, 19.007], [3.191, 9.014, 21.866], [1.953, 1.888, 17.862], [5.591, 10.759, 23.875], [5.589, 7.257, 23.878], [10.624, 5.91, 14.504], [6.091, 10.774, 17.871], [1.779, 10.766, 22.352], [3.027, 2.059, 19.625], [8.442, 5.512, 21.873], [10.84, 7.262, 23.879], [4.418, 10.557, 16.761], [8.397, 7.266, 23.828], [7.046, 0.804, 16.004], [7.032, 3.76, 22.353], [8.664, 2.117, 19.823], [1.782, 3.766, 22.354], [5.862, 3.273, 16.679], [10.183, 9.28, 18.51], [8.444, 2.015, 21.872], [2.413, 7.621, 15.039], [8.401, 3.763, 23.83], [2.822, 5.505, 19.692], [4.442, 9.008, 23.451], [9.692, 9.012, 23.456], [8.361, 5.473, 19.741], [7.028, 7.259, 22.354], [9.695, 5.512, 23.457], [3.148, 7.264, 23.821], [4.447, 2.009, 23.454], [4.204, 6.912, 19.328], [0.628, 7.466, 18.252], [7.03, 10.761, 22.353], [0.663, 9.014, 22.066], [5.051, 9.377, 19.023], [3.996, 4.069, 18.901], [2.348, 8.691, 17.927], [8.069, 6.642, 14.823], [9.696, 2.015, 23.457], [3.317, 8.848, 19.703], [0.665, 2.018, 22.066], [3.193, 5.509, 21.868], [1.777, 7.263, 22.35], [2.021, 3.788, 15.676], [7.398, 2.066, 18.246], [0.663, 5.513, 22.064], [10.539, 8.319, 14.667], [3.134, 10.578, 14.42], [6.016, 7.444, 18.185], [1.536, 5.622, 18.147], [0.563, 3.77, 17.287], [2.476, 5.389, 14.16], [6.439, 8.732, 13.574], [9.518, 3.941, 19.158], [7.237, 2.978, 14.348], [5.293, 1.616, 13.489], [6.428, 8.575, 11.354], [7.385, 0.397, 13.712], [0.333, 0.538, 11.351], [6.145, 3.98, 12.237], [3.734, 2.167, 15.648], [3.727, 0.348, 12.383], [6.687, 6.499, 11.241], [1.035, 9.922, 16.019], [9.773, 1.87, 16.768], [6.924, 5.39, 18.336]]}, "run_times": ["melt and quench of 2 cells with the learned potential PET-MAD, 64 runs (164 atoms): 2,254 to 5,238 s each on 4 vCPUs (AMD EPYC, Intel Xeon).", "r²SCAN relaxation, 128 runs (164 atoms): 128 to 759 s each on 16 vCPUs (AMD EPYC, Intel Xeon).", "HSE06 single point, 4 runs (164 atoms): 476 to 512 s each on 16 vCPUs (AMD EPYC)."]}